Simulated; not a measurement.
{"reaction": "SiMe3F → SiMe3 + F", "what": "Loss of F from fluorotrimethylsilane as a radical, in the gas", "ligands": {"Me": "methyl"}, "about": "Each species is calculated as one uncharged molecule in vacuum, in its lowest form found, whatever its form in a real solid, liquid or vapour. Molecules are chosen to fill series, and some have never been made.", "series": ["Loss of F from MMe3F as a radical, in the gas", "Loss of X from SiMe3X as a radical, in the gas", "Loss of F from SiFZ3 as a radical, in the gas", "Loss of F from SiFₙMe₄₋ₙ as a radical, in the gas"], "method": {"program": "The DFT code, in Gaussian basis sets, with all electrons and scalar relativity (X2C).", "structures": "Shapes, conformers and spins were searched with the learned potential OrbMol-v2. The lowest few of each spin were then relaxed in PBE0-D3(BJ), which also gave the harmonic vibrations. That used x2c-TZVPPall on C and H, and the energies' basis on other atoms.", "energies": "Single points on those structures, each with a search for lower electronic states, in x2c-TZVPPall (quadruple zeta from K on) with added diffuse functions, and with no counterpoise correction. Open shells are unrestricted, and so is a singlet where that lowers it. Each species has the spin that is lowest in ωB97M-V, which is the main method. ωB97M(2) is a double hybrid.", "CCSD(T)": "On restricted Hartree–Fock orbitals, in x2c-TZVPPall, plus MP2's change on going to x2c-QZVPPall with added diffuse functions. Hf to Hg instead have cc-pwCVTZ-PP and cc-pwCVQZ-PP, with core potentials. The valence is correlated, with any shells just under it, and the rest is frozen. It isn't extrapolated to a complete basis.", "thermal_terms": "An ideal gas at 1 bar, of rigid rotors with PBE0-D3(BJ)'s unscaled harmonic vibrations. The entropy of modes under about 100 cm⁻¹ is damped by Grimme's formula. Only one conformer counts, so entropies and free energies of floppy molecules are rough. All the methods share these terms, and the spin–orbit shift.", "charges_and_bond_orders": "Intrinsic charges and spin populations come from the DFT code's own form of intrinsic atomic orbitals, and bond orders are Wiberg–Mayer indices in similar orbitals.", "spin_orbit_coupling": "Only degenerate radicals' first-order lowering is counted, from their PBE0 orbitals, or for a free atom from the DFT code's built-in PBE atom."}, "check_against_measurements": "On 36 measured main-group bond enthalpies (nearly all to H, halogens or alkyls, and none of them to Ga or In), ωB97M-V is off by a mean of 10 kJ/mol (3.1%), and passes the marks that were set beforehand. Its changes between like molecules are 18% off, and 40 of the 40 clear ones have the right sign. The other methods' mean errors are PBE0-D3(BJ) 4.7% on 39, r²SCAN-D4 5.4% on 39, ωB97M(2) 3.3%, CCSD(T) 3.3% on 38. Cases that the two ωB97M functionals were probably fitted to don't count for those.", "check_of_the_search": "Of 139 random reactions that were searched again, with 2.5 times the effort and other random starts, 0 of 263 species and 2 of 32 saddles came out over 4 kJ/mol lower. The largest fall in a barrier was 41 kJ/mol (13%). The reaction enthalpies moved by a mean of 0.1 kJ/mol (0.04%). That leaves out 1 whose repeat hadn't ended.", "products_less_reactants": {"enthalpy_at_298_K_kJ_per_mol": {"ωB97M-V": 671.9, "PBE0-D3(BJ)": 640.6, "r²SCAN-D4": 651.3, "ωB97M(2)": 666.1, "CCSD(T)": 666.7}, "agreement": "The 5 values agree on its sign. They span 31 kJ/mol, or 5% of ωB97M-V's.", "its_parts_kJ_per_mol": {"ωB97M-V electronic energy": 679.5, "spin–orbit shift": -1.7, "PBE0-D3(BJ) zero-point energy": -9.9, "heating to 298 K": 4.0}, "PBE0-D3(BJ)_entropy_at_298_K_J_per_mol_K": 143, "ωB97M-V_Gibbs_energy_at_1_bar_kJ_per_mol": {"298 K": 629, "500 K": 600, "700 K": 570}, "D3(BJ)_dispersion's_part_of_PBE0's_value_kJ_per_mol": 1.5}, "the_broken_bond_in_PBE0-D3(BJ)": {"ligand": "F", "distances_Å": {"Si–F": 1.615}, "bond_order": 0.65, "relaxed_force_constant_N_per_m": 473, "ligand's_intrinsic_charge_e": -0.57, "ligand's_Bader_charge_e": -0.87, "electronic_energy_to_part_the_unrelaxed_fragments_kJ_per_mol": 649, "their_relaxation_afterwards_kJ_per_mol": {"the rest": -1, "the ligand": 0}}, "ceilings_on_the_rate": {"method": "A rough ceiling, as no path was searched: the equilibrium constant, times the rate at which the two products would rejoin if every collision of hard spheres 5 Å across did so, and at most kT/h. A barrier to rejoining, a change of spin or the need to line up makes the real rate lower, perhaps by powers of ten. It's the forward rate alone, in the high-pressure limit, so a small molecule at a reactor's pressure can be far slower, and a surface far faster. The rates aren't checked against measurements, and an error of 10 kJ/mol changes one 8-fold at 300 °C. The methods share their entropies, whose error can be tenfold too, and isn't in the spread.", "200 °C": {"log10_of_the_rate_per_s": {"ωB97M-V": -56.7, "PBE0-D3(BJ)": -53.2, "r²SCAN-D4": -54.4, "ωB97M(2)": -56.0, "CCSD(T)": -56.1}, "spread_across_methods_in_powers_of_ten": 3.5, "in_ωB97M-V": {"set_by": "the products' parting", "ΔH_kJ_per_mol": 673, "log10_of_the_prefactor_of_exp(−ΔH/RT)_per_s": 17.6}}, "300 °C": {"log10_of_the_rate_per_s": {"ωB97M-V": -43.7, "PBE0-D3(BJ)": -40.9, "r²SCAN-D4": -41.9, "ωB97M(2)": -43.2, "CCSD(T)": -43.3}, "spread_across_methods_in_powers_of_ten": 2.8, "in_ωB97M-V": {"set_by": "the products' parting", "ΔH_kJ_per_mol": 673, "log10_of_the_prefactor_of_exp(−ΔH/RT)_per_s": 17.6}}, "400 °C": {"log10_of_the_rate_per_s": {"ωB97M-V": -34.7, "PBE0-D3(BJ)": -32.2, "r²SCAN-D4": -33.1, "ωB97M(2)": -34.2, "CCSD(T)": -34.3}, "spread_across_methods_in_powers_of_ten": 2.4, "in_ωB97M-V": {"set_by": "the products' parting", "ΔH_kJ_per_mol": 673, "log10_of_the_prefactor_of_exp(−ΔH/RT)_per_s": 17.6}}}, "species": [{"species": "SiMe3F", "name": "fluorotrimethylsilane", "formula": "C3H9FSi", "spin": "singlet", "starts_relaxed": {"by the learned potential": 16, "by DFT, until clearly higher": 1}, "in_PBE0-D3(BJ)": {"bonds_to_the_centre": [{"ligand": "Me", "count": 3, "distances_Å": {"Si–C": 1.86}, "bond_order": 0.87, "relaxed_force_constant_N_per_m": 297, "ligand's_intrinsic_charge_e": -0.3}, {"ligand": "F", "count": 1, "distances_Å": {"Si–F": 1.615}, "bond_order": 0.65, "relaxed_force_constant_N_per_m": 473, "ligand's_intrinsic_charge_e": -0.57}], "angles_degrees": {"C–Si–C": [112], "C–Si–F": [107]}, "centre's_charge_e": {"intrinsic": 1.48, "Bader": 2.98}, "dipole_moment_D": 1.84, "highest_filled_level_eV": -8.59, "orbital_gap_eV": 8.31, "zero_point_energy_kJ_per_mol": 297.4, "entropy_at_298_K_J_per_mol_K": 352, "strongest_harmonic_infrared_bands_[cm⁻¹,km/mol]": [[767, 56], [867, 258], [913, 175], [1279, 124], [3134, 46]], "atoms_Å": "Si 0.000 0.000 0.000; C 0.758 -0.578 -1.597; H 1.051 0.270 -2.221; H 0.049 -1.184 -2.166; H 1.647 -1.185 -1.412; C -0.429 -1.427 1.113; H 0.450 -2.041 1.320; H -0.827 -1.074 2.066; H -1.184 -2.067 0.650; C -1.467 1.104 -0.296; H -1.873 1.477 0.646; H -2.263 0.562 -0.813; H -1.193 1.964 -0.910; F 1.115 0.883 0.765"}}, {"species": "SiMe3", "name": "trimethylsilicon", "formula": "C3H9Si", "spin": "doublet", "⟨S²⟩_in_ωB97M-V": 0.751, "starts_relaxed": {"by the learned potential": 16, "by DFT, until clearly higher": 1}, "in_PBE0-D3(BJ)": {"bonds_to_the_centre": [{"ligand": "Me", "count": 3, "distances_Å": {"Si–C": 1.879}, "bond_order": 0.93, "relaxed_force_constant_N_per_m": 273, "ligand's_intrinsic_charge_e": -0.28}], "angles_degrees": {"C–Si–C": [110]}, "centre's_charge_e": {"intrinsic": 0.85, "Bader": 2.1}, "centre's_intrinsic_spin_population": 0.89, "dipole_moment_D": 0.73, "highest_filled_level_eV": -5.2, "orbital_gap_eV": 3.71, "zero_point_energy_kJ_per_mol": 287.4, "entropy_at_298_K_J_per_mol_K": 337, "strongest_harmonic_infrared_bands_[cm⁻¹,km/mol]": [[725, 30], [860, 192], [1261, 46], [3029, 30], [3112, 22]], "atoms_Å": "Si 0.000 0.000 0.000; C 0.054 0.152 1.872; H -0.564 -0.611 2.349; H 1.072 0.048 2.250; H -0.323 1.133 2.182; C 1.090 1.308 -0.794; H 0.731 2.309 -0.529; H 1.080 1.225 -1.882; H 2.124 1.222 -0.457; C -1.767 0.159 -0.618; H -2.412 -0.603 -0.177; H -2.173 1.140 -0.350; H -1.819 0.059 -1.704"}}, {"species": "F", "name": "fluorine atom", "formula": "F", "smiles": "[F]", "spin": "doublet", "⟨S²⟩_in_ωB97M-V": 0.752}], "run_times": ["search over shapes, conformers and spins, with the learned potential OrbMol-v2, 2 runs (13 to 14 atoms): 13 to 18 s each on 4 vCPUs (AMD EPYC).", "PBE0-D3(BJ) relaxations and vibrations, in the DFT code, 3 runs (1 to 14 atoms): 4 to 35 s each on 4 vCPUs (AMD EPYC).", "single points in four functionals, with PBE0's charges and bond orders, in the DFT code, 3 runs (1 to 14 atoms): 3 to 53 s each on 4 vCPUs (AMD EPYC).", "CCSD(T) in a triple-zeta basis, and MP2 in a quadruple-zeta one, in the DFT code, 2 runs (13 to 14 atoms): 22 to 43 s each on 16 vCPUs (AMD EPYC).", "CCSD(T) in a triple-zeta basis, and MP2 in a quadruple-zeta one, in the DFT code (1 atoms): 4 s on 4 vCPUs (AMD EPYC).", "PBE0-D3(BJ) single points of the two unrelaxed fragments, in the DFT code (13 atoms): 5 s on 4 vCPUs (AMD EPYC)."]}